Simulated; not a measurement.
{"formula": "La2CoSi3", "space_group": "Fmmm", "property": "Bader charges", "method": {"name": "r²SCAN, with Bader's analysis of the density", "program": "our DFT code", "known_error": "In our tests on over 100 crystals, our DFT code's and VASP's mean charges of an element differed by 0.01 e in the median, and by about 0.3 e at most, in perchlorates, where our DFT code's match a calculation with all the electrons."}, "notes": ["A Bader charge is not an oxidation state: in a salt it's usually smaller, and in an alloy it also counts how the atoms share the space.", "Our own script averages the atoms' charges, and gives any maximum of the density on a bond between two like atoms of a non-metal or metalloid to those atoms.", "Electrons between the atoms, as in an electride, count as an atom's unless the density has a maximum there.", "The remaining notes are on the crystal's structure and ground state.", "r²SCAN puts the magnetic metals Cr, Fe and Co too low in energy beside many of their compounds, so one that has been made can seem unstable, most of all where that element is among its competing phases."], "caution": "The crystal's structure or ground state is in some doubt; see the notes after the results.", "structure": {"cell": {"a": 8.189, "b": 8.838, "c": 14.124}, "sites": [["La", "8f", 0.25, 0.25, 0.25], ["La", "8h", 0, 0.2488, 0], ["Co", "8i", 0, 0, 0.163], ["Si", "8i", 0, 0, 0.3269], ["Si", "16n", 0.244, 0, 0.0857]], "relaxed_in": "r²SCAN", "starting_structure": "a calculated one from the Alexandria database"}, "values": {"mean_charges_e": {"La": 1.49, "Co": -0.66, "Si": -0.77}, "mean_basin_volumes_Å3": {"La": 22.2, "Co": 18.1, "Si": 21.8}}, "ground_state": {"method": "r²SCAN", "program": "our DFT code", "energy_above_hull_meV_per_atom": 11, "magnetic_order": "antiferromagnetic"}, "notes_on_the_results": {"notes": ["The remaining notes are on the crystal's structure and ground state.", "The crystal lies 11 meV per atom above another structure of this formula, one built by analogy in space group P6/mmm.", "Only some starts reach its moments, and DFT often gives such a metal moments that the real one lacks, so this one's may not be real.", "In its magnetic order, a distortion strains the crystal by up to 0.2% and shifts atoms by up to 0.04 Å, which is averaged out in the structure that is given."]}, "run_times": {"this_property": ["Our DFT code, r²SCAN single point with Bader charges, with its SCF unconverged (24 atoms, 180 k-points, spin-polarised): 11 min on 16 vCPUs (AMD EPYC).", "Our DFT code, r²SCAN single point with Bader charges (24 atoms, 180 k-points, spin-polarised): 10 min on 32 vCPUs (AMD EPYC).", "Together these used 8.4 vCPU-hours."]}}